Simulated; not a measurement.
{"formula": "Rb2CdCr2O8·2H2O", "space_group": "P-1", "property": "elastic stiffness", "method": {"name": "r²SCAN, from the stresses under strains of about 1% with the atoms relaxed, at 0 K", "program": "dft", "known_error": "In our tests of r²SCAN on semiconductors and insulators without moments, the bulk modulus was typically 6% from the measured one (167 crystals), and the shear modulus 4%, mostly too high (57)."}, "notes": ["The constants are the independent ones, in Voigt's notation, with x along a and y in the plane of a and b.", "The first three moduli are a polycrystal's, as Hill's means of Reuss's and Voigt's bounds, and they give the sound speeds and the Debye temperature. The hydrostatic bulk modulus is a single crystal's, in the limit of zero pressure. The minimum conductivity is Cahill's estimate of what vibrations alone would carry in the same solid fully disordered, at high temperature, and isn't the crystal's.", "An elastically stable crystal can still have unstable vibrations.", "The remaining notes are on the crystal's structure and ground state.", "In a chromate or an alkali metal's vanadate, the gap in r²SCAN can be too wide, as four were by 15 to 23% in our tests."], "structure": {"cell": {"a": 6.818, "b": 7.713, "c": 11.365, "alpha": 72.77, "beta": 75.24, "gamma": 69.06}, "sites": [["Rb", "2i", 0.2001, 0.2474, 0.0981], ["Rb", "2i", 0.2644, 0.73, 0.4215], ["Cd", "2i", 0.2489, 0.031, 0.7532], ["Cr", "2i", 0.2689, 0.2232, 0.4154], ["Cr", "2i", 0.2661, 0.7713, 0.0756], ["O", "2i", 0.0604, 0.3815, 0.3612], ["O", "2i", 0.1073, 0.8812, 0.1863], ["O", "2i", 0.1505, 0.6482, 0.0403], ["O", "2i", 0.19, 0.098, 0.5536], ["O", "2i", 0.2499, 0.7214, 0.7689], ["O", "2i", 0.2817, 0.3269, 0.7247], ["O", "2i", 0.3218, 0.9338, 0.9505], ["O", "2i", 0.393, 0.0792, 0.3183], ["O", "2i", 0.4315, 0.3286, 0.4256], ["O", "2i", 0.4901, 0.6336, 0.1248], ["H", "2i", 0.1544, 0.4347, 0.7064], ["H", "2i", 0.3154, 0.6299, 0.8386], ["H", "2i", 0.3431, 0.3481, 0.7866], ["H", "2i", 0.3588, 0.6923, 0.6955]], "relaxed_in": "r²SCAN", "starting_structure": "a calculated one from the Materials Project"}, "values": {"bulk_modulus_GPa": 33.0, "shear_modulus_GPa": 12.6, "young_modulus_GPa": 33.6, "poisson_ratio": 0.33, "elastically_stable": true, "elastic_constants_GPa": {"C11": 53.1, "C12": 17.5, "C13": 39.2, "C22": 49.7, "C23": 19.4, "C33": 63.8, "C44": 9.1, "C55": 20.9, "C66": 11.2, "C14": 4.1, "C15": 2.3, "C16": -7.5, "C24": -1.1, "C25": -0.7, "C26": -1.6, "C34": 2.6, "C35": 0.3, "C36": -9.7, "C45": -3.9, "C46": 0.2, "C56": 0.7}, "density_g_per_cm3": 3.48, "hydrostatic_bulk_modulus_GPa": 30.7, "bulk_modulus_bounds_GPa": [30.7, 35.4], "shear_modulus_bounds_GPa": [11.0, 14.3], "universal_anisotropy_index": 1.7, "bulk_over_shear_modulus": 2.62, "young_moduli_along_x_y_z_GPa": [26.4, 41.4, 32.1], "linear_compressibilities_along_x_y_z_per_TPa": [12.5, 13.4, 6.77], "longitudinal_sound_speed_km_per_s": 3.78, "transverse_sound_speed_km_per_s": 1.9, "mean_sound_speed_km_per_s": 2.13, "debye_temperature_K": 265, "minimum_lattice_thermal_conductivity_W_per_m_K": 0.73}, "ground_state": {"method": "r²SCAN", "program": "dft", "energy_above_hull_meV_per_atom": 0, "magnetic_order": "none"}, "run_times": {"this_property": ["r²SCAN relaxation in a fixed cell for the elastic constants, 13 runs (38 atoms, 48 k-points): from 46 s (3 steps) to 1.9 min (7 steps) on 16 vCPUs (Intel Xeon), summing to 17 min."]}}